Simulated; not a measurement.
{"formula": "CsCe2CuS4", "space_group": "Cmcm", "property": "electric field gradients and quadrupole couplings", "method": {"name": "r²SCAN+rVV10", "program": "dft", "known_error": "In our tests on 74 crystals, none a known magnet or with a U, 83 quadrupole couplings lay typically 10% from the measured ones, but small ones can be far off, and in four salts with nearly degenerate d orbitals Fe's Mössbauer splittings were mostly 1.6 to 3 times too large."}, "notes": ["The gradients are for atoms at rest. Vzz is the tensor's principal value of largest size. A coupling is the size of eQVzz/h, for the isotope's tabulated quadrupole moment Q (Stone, IAEA, INDC(NDS)-0833, 2021). A site's number counts its element's sites in the structure's order.", "Spin–orbit coupling is left out, which can move the gradients at and beside Ce. In our tests it moved some heavy elements' by next to nothing, and Bi's in Bi₂Se₃ by over half.", "The remaining notes are on the crystal's structure and ground state.", "r²SCAN leaves the 4f electron of trivalent Ce at the Fermi level, which can make an insulator a metal. A partly filled 4f shell has several states in r²SCAN, and a calculation can end in one that is up to 0.1 eV per atom above the lowest.", "Beside the open 4f shell of trivalent Ce, Eu or Yb, the gap in r²SCAN+rVV10 usually opens at the 4f levels, and was 4 to 8 times too narrow in our tests on five oxides.", "r²SCAN+rVV10 can choose the wrong magnetic order, or give one to a crystal that really has none."], "caution": "The crystal's structure or ground state is in some doubt; see the notes after the results.", "values": {"sites": {"Cs": {"Vzz_1e21_V_per_m2": -5.03, "asymmetry": 0.72, "isotope": "133Cs", "quadrupole_coupling_size_MHz": 0.417, "highest_NQR_line_MHz": 0.084}, "Ce": {"Vzz_1e21_V_per_m2": null}, "Cu": {"Vzz_1e21_V_per_m2": -2.29, "asymmetry": 0.19, "Vzz_axis": "along a", "isotope": "63Cu", "quadrupole_coupling_size_MHz": 12.2, "highest_NQR_line_MHz": 6.12}, "S1": {"Vzz_1e21_V_per_m2": 0.69, "asymmetry": 0.47, "isotope": "33S", "quadrupole_coupling_size_MHz": 1.16, "highest_NQR_line_MHz": 0.603}, "S2": {"Vzz_1e21_V_per_m2": 6.23, "asymmetry": 0.43, "isotope": "33S", "quadrupole_coupling_size_MHz": 10.5, "highest_NQR_line_MHz": 5.38}, "S3": {"Vzz_1e21_V_per_m2": 3.54, "asymmetry": 0.36, "isotope": "33S", "quadrupole_coupling_size_MHz": 5.94, "highest_NQR_line_MHz": 3.03}}}, "structure": {"cell": {"a": 4.126, "b": 14.438, "c": 14.072}, "sites": [["Cs", "4c", 0, 0.1024, 0.25], ["Ce", "8f", 0, 0.3656, 0.059], ["Cu", "4c", 0, 0.8308, 0.25], ["S", "4a", 0, 0, 0], ["S", "4c", 0, 0.4144, 0.25], ["S", "8f", 0, 0.2574, 0.6112]], "relaxed_in": "r²SCAN+rVV10", "starting_structure": "a calculated one, made by putting other elements into a structure from the Materials Project or the Crystallography Open Database and relaxing it with the learned potential PET-OMat"}, "ground_state": {"method": "r²SCAN+rVV10", "program": "dft", "energy_above_hull_meV_per_atom": 0, "magnetic_order": "ferrimagnetic", "kind_of_order_is_decided_in_this_method": false}, "notes_on_the_results": {"notes": ["In 10²¹ V/m², Vzz comes out as +1.7 (asymmetry 0.29) at Ce. That isn't given as a value, since the f shell may be partly filled, and this calculation can't be relied on for which of its orbitals are filled.", "By Löwdin's projections, Cu's d orbitals hold 9.76 electrons, and dxy + dx²−y² − (dxz + dyz)/2 − dz² is −0.02, with z along the axis of Vzz. These counts move charge from anions to cations, so they compare only between sites with like neighbours, and to about 0.03 electron. A positive imbalance makes Vzz more positive, but uneven p orbitals, which aren't counted, often outweigh it.", "The gradients are those of the magnetic state, whose order, uneven filling of the orbitals or slight distortion can give a site a gradient or an asymmetry that the structure's symmetry forbids. Where it makes a site's atoms differ, the largest is given. Vzz runs from +1.59 to +1.70 at Ce. An NQR line leaves out the hyperfine field of that order, which would split it.", "The remaining notes are on the crystal's structure and ground state.", "The magnetic order is undecided, since the lowest states are too close to rank with confidence.", "The gap depends on the order: in r²SCAN+rVV10 and on the same k-points, another state, with opposed spins and no net moment, has a gap that is 0.10 eV wider."]}, "run_times": {"this_property": ["r²SCAN+rVV10 single point with electric field gradients (16 atoms, 96 k-points, spin-polarised): 6.5 min on 16 vCPUs (Intel Xeon).", "r²SCAN+rVV10 single point (16 atoms, 96 k-points, spin-polarised): 5.0 min on 16 vCPUs (Intel Xeon).", "Together these used 3.1 vCPU-hours."]}}